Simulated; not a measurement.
{"formula": "TbPt2Sn", "space_group": "P6_3/mmc", "property": "plasma frequency and Fermi velocity", "method": {"name": "r²SCAN", "program": "Our DFT code and BoltzTraP2 26.3.1", "known_error": "In our tests on 28 metals, its plasma frequencies missed the measured ones by 13% in the median and were mostly too high, most of all in the magnets Fe and FeSn, at 1.7 and 2.6 times the measured."}, "notes": ["BoltzTraP2 interpolated the bands from 264 irreducible k-points. The sums over the Fermi surface are at 300 K, without spin–orbit coupling. The plasma frequency is Drude's, unscreened. All electrons are taken to have one mean free path λ, which isn't calculated. Correlations that make electrons heavier are left out.", "The remaining notes are on the crystal's structure and ground state.", "Tb is calculated as trivalent, with its 4f electrons held in the core, so their moment and levels are left out. Its PAW file is pslibrary's, regenerated with an added f projector that was set by agreement with VASP.", "The ground state's values with spin–orbit coupling are our DFT code's without it, plus the changes that VASP finds in r²SCAN, since our DFT code can't add it with our PAW files that hold 4f electrons in the core."], "caution": "The crystal's structure or ground state is in some doubt; see the notes after the results.", "values": {"plasma_frequency_eV": 4.86, "rms_fermi_velocity_1e5_m_per_s": 6.5, "resistivity_times_mean_free_path_1e-16_ohm_m2": 14.3, "lowest_plasma_frequency_eV": 3.49, "highest_plasma_frequency_eV": 5.42, "resistivity_times_mean_free_path_along_best_axis_1e-16_ohm_m2": 12.0, "resistivity_times_mean_free_path_along_worst_axis_1e-16_ohm_m2": 23.6}, "structure": {"cell": {"a": 4.529, "c": 9.1}, "sites": [["Tb", "2c", "1/3", "2/3", 0.25], ["Pt", "4f", "1/3", "2/3", 0.5885], ["Sn", "2a", 0, 0, 0]], "relaxed_in": "r²SCAN", "starting_structure": "a calculated one from the Materials Project"}, "ground_state": {"method": "r²SCAN", "program": "our DFT code", "energy_above_hull_meV_per_atom": 0, "magnetic_order_without_4f_moments": "none"}, "notes_on_the_results": {"notes": ["The plasma frequency is 5.42 eV in the ab plane and 3.49 along c, with a root mean square of 4.86. On their own k-mesh, these sums have 0.43 states per eV and atom at the Fermi level.", "The resistivity times λ is 12.0 × 10⁻¹⁶ Ω m² in the ab plane and 23.6 along c, with a harmonic mean of 14.3.", "The remaining notes are on the crystal's structure and ground state.", "Learned potentials relaxed some other structures of this formula and put them higher, and DFT didn't calculate them, so one may still be lower."]}, "run_times": {"this_property": ["Our DFT code, r²SCAN single point with band energies, 2 runs (8 atoms, 405 k-points): 9 s (bands at 42 k-points) and 14 s (bands at 135 k-points) on 4 vCPUs (AMD EPYC).", "Our DFT code, r²SCAN single point with band energies, 3 runs (8 atoms, 405 k-points): from 11 s (bands at 320 k-points) to 12 s (bands at 264 k-points) on 16 vCPUs (AMD EPYC), summing to 35 s.", "BoltzTraP2, band interpolation and Boltzmann transport, 3 runs (8 atoms): from 6 s (5 bands, 42 irreducible k-points) to 6 s (5 bands, 264 irreducible k-points) on 4 vCPUs (AMD EPYC), summing to 18 s.", "Together these used 12 vCPU-minutes."]}}